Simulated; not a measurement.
{"formula": "SrYCuTeSe2", "space_group": "Cmcm", "property": "effective masses", "method": {"name": "r²SCAN+rVV10 without spin–orbit coupling or phonons, as the bare bands' conductivity masses, averaged over each edge's carriers at 300 K", "program": "The DFT code and BoltzTraP2 26.3.1", "known_error": "In our tests against HSE06 with spin–orbit coupling, r²SCAN's mean masses were 8% off for the electrons of 12 semiconductors and 13% off for the holes of nine, which were mostly too light."}, "notes": ["A carrier's mass is the harmonic mean over directions.", "The distance to the next band is the least at one k-point, among the states within 0.1 eV of the edge.", "Spin–orbit coupling on its heavy atoms can change the masses markedly.", "Coordinates of k are in the reciprocal axes of the conventional cell.", "The remaining notes are on the crystal's structure and ground state.", "r²SCAN+rVV10 puts Cu's and Ag's filled d levels too high, so such a compound's gap is typically 0.6 to 1.1 eV too narrow, and can close."], "structure": {"cell": {"a": 4.127, "b": 13.916, "c": 11.101}, "sites": [["Sr", "4c", 0, 0.2251, 0.25], ["Y", "4a", 0, 0, 0], ["Cu", "4c", 0, 0.5261, 0.25], ["Te", "4c", 0, 0.9097, 0.25], ["Se", "8f", 0, 0.3689, 0.5724]], "relaxed_in": "r²SCAN+rVV10", "starting_structure": "a calculated one from the Open Quantum Materials Database"}, "values": {"electron_mass_mₑ": 0.66, "electron_masses_by_direction_mₑ": {"along a": 0.33, "along c": 1.1, "along b": 1.6}, "electron_density_of_states_mass_mₑ": 0.87, "effective_density_of_conduction_states_at_300_K_per_cm3": 2e+19, "conduction_bottom_at": "zone-boundary point k = (0, 1, 0)", "distance_to_the_next_conduction_band_eV": 0.33, "hole_mass_mₑ": 0.54, "hole_masses_by_direction_mₑ": {"along a": 0.23, "along c": 0.97, "along b": 8.9}, "hole_density_of_states_mass_mₑ": 1.0, "effective_density_of_valence_states_at_300_K_per_cm3": 2.6e+19, "valence_top_at": "Γ", "distance_to_the_next_valence_band_eV": 0.09}, "ground_state": {"method": "r²SCAN+rVV10", "program": "dft", "energy_above_hull_meV_per_atom": 31, "magnetic_order": "none"}, "run_times": {"this_property": ["r²SCAN+rVV10 single point with band energies, 6 runs (12 atoms, 40 k-points): from 10 s (bands at 42 k-points) to 23 s (bands at 227 k-points) on 16 vCPUs (AMD EPYC), summing to 1.7 min.", "BoltzTraP2, band interpolation and Boltzmann transport (12 atoms, 5 bands, 599 irreducible k-points): 16 s on 4 vCPUs (Intel Xeon).", "Together these used 28 vCPU-minutes."]}}